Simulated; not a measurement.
{"formula": "PbCO3", "space_group": "Pnma", "property": "relaxed structure and ground state", "method": {"name": "vdW-DF2", "program": "VASP 6.6.1", "in_general": "The crystal is relaxed with density functional theory in VASP, a plane-wave PAW code, using vdW-DF2, a nonlocal van der Waals functional, with spin. DFT starts from a learned potential's guess (PET-MAD or PET-OMat) where that lies near the starting structure, and from the starting structure too where the guess goes far. A few collinear magnetic orders are tried wherever a moment survives, and the relaxation keeps the starting symmetry unless such an order lowers it. All this is at 0 K, for perfectly ordered crystals, without zero-point energy, spin–orbit coupling or a Hubbard U. VASP gives the energies, forces and stresses, and our own optimiser moves the atoms and the cell, with the stress corrected for the finite cutoff.", "caveats": ["Spin–orbit coupling, which is left out, may narrow this gap. In our tests on 186 insulators with lead, pooled over methods from PBE and r²SCAN to hybrids and G₀W₀, it took 0.3 eV off the gap in the median, and up to 1.4."]}, "structure": {"cell": {"a": 6.338, "b": 5.315, "c": 8.684}, "sites": [["Pb", "4c", 0.2456, 0.25, 0.083], ["C", "4c", 0.0848, 0.25, 0.7376], ["O", "4c", 0.0943, 0.25, 0.5874], ["O", "8d", 0.0866, 0.0372, 0.8131]], "relaxed_in": "vdW-DF2", "starting_structure": "a measured one from the Crystallography Open Database", "before_relaxation": {"space_group": "Pnma", "cell": {"a": 6.141, "b": 5.179, "c": 8.492}, "sites": [["Pb", "4c", 0.2456, 0.25, 0.083], ["C", "4c", 0.0872, 0.25, 0.7378], ["O", "4c", 0.0965, 0.25, 0.587], ["O", "8d", 0.0889, 0.0356, 0.814]]}}, "values": {"volume_Å3_per_atom": 14.63, "density_g_per_cm3": 6.07, "formation_energy_eV_per_atom": -1.537, "band_gap_eV": 3.21, "least_direct_gap_eV": 3.21, "magnetic_order": "none"}, "measured": ["Measured at an unlisted temperature: a = 6.141 Å, b = 5.179 Å and c = 8.492 Å (Chevrier et al., Zeitschrift für Kristallographie, 1992; COD 9008411). The relaxed volume is 8.3% larger. In the measured cell, the relaxed fractional coordinates put every atom within 0.02 Å of its measured place."], "notes_on_the_results": {"notes": ["Relaxed PbCO₃: space group Pnma, 20 atoms in the primitive cell, 14.63 Å³ per atom, 6.07 g/cm³", "Neighbours: Pb has 9 O at 2.66 to 2.85 Å. C has 3 O at 1.31 Å. O1 has 1 C at 1.31 Å and 3 Pb (1 at 2.66 and 2 at 2.85 Å). O2 has 1 C at 1.31 Å and 3 Pb (1 at 2.73, 1 at 2.75 and 1 at 2.79 Å). The shortest Pb–C distance is 3.17 Å.", "Formation energy: −1.537 eV per atom, from fcc Pb (space group Fm-3m), graphite (space group P6_3/mmc) and O₂ molecules.", "Magnetism: no moments survive from a start with parallel spins.", "Band gap (vdW-DF2): 3.21 eV, direct, at Γ. Spin–orbit coupling, which is left out, may narrow this gap. In our tests on 186 insulators with lead, pooled over methods from PBE and r²SCAN to hybrids and G₀W₀, it took 0.3 eV off the gap in the median, and up to 1.4."]}, "run_times": {"this_calculation": ["VASP, vdW-DF2 single point (20 atoms, 18 k-points, spin-polarised, light settings): 58 s on 32 vCPUs (AMD EPYC).", "The learned potential PET-OMat, finite-difference Hessian to precondition DFT's relaxation, 2 runs (20 atoms): 10 s each on 4 vCPUs (AMD EPYC).", "VASP, vdW-DF2 relaxation, 2 runs (20 atoms): 3.0 min (72 k-points, 3 steps) and 4.5 min (18 k-points, 8 steps) on 32 vCPUs (AMD EPYC).", "VASP, vdW-DF2 single point with band energies (20 atoms, 36 k-points, bands at 84 k-points): 2.6 min on 32 vCPUs (AMD EPYC).", "Together these used 6.0 vCPU-hours."]}}